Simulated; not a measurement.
{"step": "Ta(N(CH3)2)5(NH2)* + H* → Ta(N(CH3)2)4(NH2)* + HN(CH3)2*", "face": "ε-TaN(10-11)", "about": "Part of a network of reactions for the thermal atomic layer deposition of TaN on itself. The slab was cut from the crystal at rev-vdW-DF2's lattice (a = 5.210, c = 2.913 Å), and is 9.2 Å thick, with its lowest 58% of atoms held and N outermost. In rev-vdW-DF2 it had the lowest surface energy of 12 endings with the film's own formula, of 4 low-index faces that aren't polar, each in its smallest cell. In rev-vdW-DF2's tests of this slab with Cl, CO and an adatom, a finer k-mesh than the energies' moved an energy of adsorption by up to 0.02 eV (0.7%), a wider cell (where the site was the same) by 0.006 eV (0.3%), and more held layers by 0.03 eV (1.1%), where the percentages are of those energies' mean size. Vibrations are taken on a rigid slab, so by the reduced mass the stretch of a bond to one of its N, other than H's, can be a quarter or more too low. The film is taken to be this form of the crystal, though it may grow in another, or be amorphous.", "method": "Plane-wave PAW DFT in our DFT code. rev-vdW-DF2 made the structures and vibrations, from starts that learned potentials proposed, and r²SCAN+rVV10, optB88-vdW and RPBE are single points on those structures. optB88-vdW is close kin to rev-vdW-DF2, so their agreement shows little, and RPBE has no dispersion, so it binds large fragments too weakly. A star marks what is adsorbed. Each fragment is alone in its cell on a clean face, where a film that grows is crowded and rough. Energies are electronic, with no zero-point energy unless they say so. The slab is Ta84N84, with its lowest 98 atoms held, in a cell of 1.96 nm² by 27.5 Å, with a dipole correction. Its k-mesh is 2×2 shifted for structures and 2×2 shifted for energies, which are extrapolated from a Gaussian smearing of 0.2 eV. Each energy had a search for lower electronic states. rev-vdW-DF2's also tested for a magnet, and the other methods have spin only where it found one. Wavenumbers are with the slab held still, so by the reduced mass the stretch of a bond to one of its atoms is too low, by up to about half where that atom is much the lighter. Reactants and products are each at their lowest found, and apart, from runs that aren't among those timed here. Atoms count as bonded within 1.22 times the sum of their covalent radii plus 0.1 Å, and hollows of different stacking aren't told apart.", "search": "The learned potential PET-MAD began 18 scans and 40 guesses with the bonds half made, and refined the lowest, which it also tried at 24 other places. Another learned potential climbed from 32 copies of the lowest tops. DFT tried 2 of the lowest paths, and a lower one may exist. Moves between sites and conformers are taken to be faster than the step. One calculator jumped between all these structures, which is the likely cause of any warning on its trajectory's energy.", "known_errors": ["Against 15 barriers of small molecules on Ru, Rh, Ir and NiAl, derived from measurements (three are those of functionals that match molecular beams, one of them RPBE), the mean absolute error was 0.41 eV (46% of the mean size) in rev-vdW-DF2, 0.50 (55%) in r²SCAN+rVV10, 0.35 (39%) in optB88-vdW and 0.16 (18%) in RPBE. On average rev-vdW-DF2 put the 7 from the gas 0.56 eV (77%) too low, the 5 splittings on the surface 0.29 eV (31%) too low and the 3 recombinations 0.28 eV (22%) too high. In rev-vdW-DF2, 29 differences between them of over 0.2 eV (0.87 on average) were 58% off, and 86% had the right sign. So rev-vdW-DF2 missed our pass mark (0.2 eV and 25%, with differences under 50% off and 85% right in sign). RPBE met it. Trends between faces are barely tested. No measured case had a halogen, a precursor or a large ligand, or was on Mo or a silicide.", "In all 26 whole reactions that were checked against tabulated enthalpies (of metal halides, carbonyls and RuO₄), all four methods put the way from the gaseous precursor to the film too far uphill, by a mean 1.6 to 1.9 eV a molecule (47% to 57% of the mean size). Their spread doesn't show this error, and how it's shared among the steps is unknown.", "A random 162 steps were searched again on PET-MAD alone, about three times as hard and from another seed. In rev-vdW-DF2 its top was over 0.1 eV lower (about 14% of a typical barrier) in 24, and that much higher in 11. Only 10 of the lower ones were converged saddles that lead to the products, and those were at most 0.5 eV lower.", "As a test of the program alone, VASP made r²SCAN+rVV10 single points on the same structures for 1099 steps of smaller fragments without spin. Its barriers differed from our DFT code's by a mean 0.004 eV (0.6% of their mean size), and by at most 0.03."], "outcome": "On the lowest proposed path DFT couldn't converge this step's saddle, so the barrier is only an estimate, which may be too high or too low. The top is no stationary point: DFT relaxed it with its reacting coordinates held where PET-MAD's path was highest, and with springs on any other bond within the adsorbate that was about to part. ", "reaction_energy_eV": {"rev-vdW-DF2": -1.63, "r²SCAN+rVV10": -1.64, "optB88-vdW": -1.62, "RPBE": -2.08, "range": "0.46 eV, 26% of their mean size (0.02 eV without RPBE)", "signs": "agree"}, "in_rev-vdW-DF2": {"apart": {"Ta(N(CH3)2)5(NH2)*": "Ta to 1 N and 1 Ta; N to 1 Ta (×2); H to 1 Ta; N to 2 Ta", "H*": "H to 2 Ta", "Ta(N(CH3)2)4(NH2)*": "Ta to 1 N and 2 Ta; N to 1 Ta (×2); N to 2 Ta", "HN(CH3)2*": "N to 1 Ta"}, "at_the_top": {"bonds_to_the_slab_Å": {"Ta1–N(s)": [2.17], "Ta1–Ta(s)": [3.12, 3.65], "N6–Ta(s)": [2.05], "N42–Ta(s)": [2.22], "N47–Ta(s)": [2.29, 2.34], "H50–Ta(s)": [1.78, 2.06]}, "own_bonds_Å": {"C2–N6": 1.46, "N6–C7": 1.49, "Ta1–N15": 2.07, "C11–N15": 1.46, "N15–C16": 1.47, "Ta1–N24": 2.0, "C20–N24": 1.46, "N24–C25": 1.46, "Ta1–N33": 2.06, "C29–N33": 1.45, "N33–C34": 1.45, "Ta1–N42": 2.28, "C38–N42": 1.47, "N42–C43": 1.48, "Ta1–N47": 2.48}, "bader_charge_e": -0.93, "bader_charges_e": {"Ta1": 2.47, "C2": 0.32, "N6": -1.06, "C7": 0.27, "C11": 0.29, "N15": -1.11, "C16": 0.33, "C20": 0.33, "N24": -1.12, "C25": 0.3, "C29": 0.34, "N33": -1.1, "C34": 0.34, "C38": 0.29, "N42": -1.17, "C43": 0.3, "N47": -1.32}, "work_function_eV": {"clean": 4.27, "with_it": 3.28}, "d_band_centre_of_the_bonded_atoms_when_clean_eV": 0.94, "largest_move_of_a_slab_atom_Å": 0.22, "wavenumbers_cm-1": "287i 34 50 57 64 74 89 102 105 120 134 139 148 159 182 188 193 203 224 232 235 238 243 250 256 259 261 266 268 274 284 287 293 299 303 314 321 326 343 348 353 373 382 386 394 397 472 511 512 545 549 554 571 737 759 890 913 925 938 951 1010 1012 1014 1029 1031 1046 1052 1056 1062 1065 1087 1090 1093 1104 1104 1106 1114 1115 1118 1131 1182 1186 1194 1209 1218 1223 1366 1367 1370 1379 1382 1384 1400 1403 1404 1407 1408 1411 1415 1417 1421 1424 1426 1429 1432 1436 1438 1441 1442 1446 1448 1449 1457 1463 1464 1468 1490 1766 2706 2842 2844 2846 2850 2852 2853 2866 2880 2884 2892 2894 2899 2908 2919 2927 2930 2933 2942 2949 2973 2978 3001 3005 3015 3018 3022 3029 3066 3073 3265 3393"}}, "notes": ["Whatever has over nine atoms other than H is in a wider cell than the rest. Each energy is taken against its own cell's clean slab."], "run_times": ["a search for a fragment's poses with the learned potential PET-MAD (217 atoms): 3,334 s on 16 vCPUs (AMD EPYC).", "a search for a step's saddles with the learned potential PET-MAD (218 atoms): 7,290 s on 16 vCPUs (Intel Xeon).", "rev-vdW-DF2 search for a saddle and its ends in our DFT code, with the learned potential PET-MAD choosing the steps, 2 runs (218 atoms): 7,523 to 39,847 s each on 16 vCPUs (AMD EPYC, Intel Xeon).", "rev-vdW-DF2 relaxation of a slab in our DFT code (168 atoms): 202 s on 16 vCPUs (Intel Xeon).", "a run of our DFT code that needed more memory, 2 runs (168 to 218 atoms): 232 to 312 s each on 16 vCPUs (AMD EPYC).", "rev-vdW-DF2 single point on a slab in our DFT code, with a search for lower electronic states, 2 runs (168 to 218 atoms): 890 to 2,610 s each on 32 vCPUs (AMD EPYC, Intel Xeon).", "r²SCAN+rVV10 single point on a slab in our DFT code, with a search for lower electronic states, 2 runs (168 to 218 atoms): 560 to 1,000 s each on 16 vCPUs (AMD EPYC, Intel Xeon).", "optB88-vdW single point on a slab in our DFT code, with a search for lower electronic states, 2 runs (168 to 218 atoms): 496 to 614 s each on 16 vCPUs (Intel Xeon).", "RPBE single point on a slab in our DFT code, with a search for lower electronic states, 2 runs (168 to 218 atoms): 351 to 431 s each on 16 vCPUs (Intel Xeon).", "rev-vdW-DF2 single point on a slab in our DFT code, with a search for lower electronic states (168 atoms): 192 s on 16 vCPUs (AMD EPYC).", "searches for saddles and their ends with a learned potential, and not DFT (218 atoms): 44 s on one shared H100.", "rev-vdW-DF2 force constants of an adsorbate by finite differences in our DFT code, 9 runs (218 atoms): 2,627 to 12,860 s each on 16 vCPUs (AMD EPYC, Intel Xeon)."]}